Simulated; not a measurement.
{"formula": "KHgI3", "space_group": "Pna2_1", "property": "refractive index and optical absorption", "method": {"name": "r²SCAN+rVV10 by independent particles, moved to HSE06's gap, without excitons, local fields, phonons or spin–orbit coupling", "program": "dft", "known_error": "In our tests on 54 crystals with direct gaps over 1.2 eV, it missed the refractive index measured below the gap by 3% on average, while Abbe numbers were about a quarter too high, and absorption near the edge was often only half the measured."}, "notes": ["If p, d or f levels of Hg and I form a band edge, spin–orbit coupling mixes them, which can shrink the spread between polarisations.", "The onsets share the error of HSE06's gap. In our tests on 150 semiconductors to which it gave 1 to 4 eV, HSE06 missed the measured gap by 0.3 eV on average, and was up to about 1 eV too narrow in ionic ones.", "The remaining notes are on the crystal's structure and ground state.", "The gap of a halide in r²SCAN+rVV10 is typically 25 to 35% too narrow, by our tests.", "With spin–orbit coupling a gap in r²SCAN+rVV10 is usually too narrow, so it needn't be nearer the real one than the gap without."], "caution": "Some of these results are doubtful; see the notes after them.", "structure": {"cell": {"a": 8.439, "b": 8.252, "c": 11.653}, "sites": [["K", "4a", 0.1147, 0.0806, 0], ["Hg", "4a", 0.3262, 0.1412, 0.3404], ["I", "4a", -0.0558, 0.6861, 1.0063], ["I", "4a", 0.308, 0.3452, 0.8007], ["I", "4a", 0.2757, 0.3804, 0.1791]], "relaxed_in": "r²SCAN+rVV10", "starting_structure": "a calculated one from the Materials Project"}, "values": {"refractive_index_at_long_wavelengths": 2.09, "electronic_permittivity": 4.37, "refractive_index_at_589_nm": 2.22, "refractive_index_at_589_nm_by_polarisation": {"along a": 2.15, "along b": 2.29, "along c": 2.23}, "birefringence_at_long_wavelengths": 0.105, "birefringence_at_589_nm": 0.133, "abbe_number": 9.2, "onset_of_direct_absorption_at_1_per_μm_eV": 2.93, "onset_above_band_gap_eV": 0.05, "onset_of_direct_absorption_at_10_per_μm_eV": 3.38, "direct_absorption_at_589_nm_per_μm": 0, "efficiency_of_an_ideal_solar_cell_0.5_μm_thick_by_direct_absorption_percent": 5.4}, "ground_state": {"method": "r²SCAN+rVV10", "program": "dft", "energy_above_hull_meV_per_atom": 1, "magnetic_order": "none"}, "notes_on_the_results": {"notes": ["Every transition is moved up by 0.59 eV, which makes the least direct gap 2.88 eV, as in HSE06. That is also its band gap.", "The transition across r²SCAN+rVV10's least direct gap, at Γ, is allowed: its Kane energy 2|p|²/m is 1.64 eV, as a mean over polarisations (0.00 along a, 0.00 along b and 4.9 along c). Another strong transition lies only 0.14 eV higher, and isn't counted.", "Some polarisation reaches 1 per μm at 2.88 eV, and at 3.04 eV all of them do, a spread of 0.15 eV. By axis, it is first reached at 3.01 eV along a, 3.04 eV along b and 2.88 eV along c.", "Up to 10 eV, the mean ε₂, smoothed by 0.1 eV, has peaks of 5.7 at 3.9 eV, 5.9 at 7.7 eV and 4.7 at 9.6 eV.", "Sunlight (AM1.5G) offers 2.6 mA/cm² above the band gap of 2.88 eV, of which a film 500 nm thick on a mirror, with no reflection at its front, absorbs 2.3. With only the radiative loss of a perfect absorber with that gap, a film's efficiency would be 5.4%.", "Spin–orbit coupling, which is left out, narrows the least direct gap by 0.28 eV, and may move the onsets by as much. The Abbe number would be lower, with the edge so near to blue light.", "The remaining notes are on the crystal's structure and ground state.", "The crystal's relaxation moved far from the starting structure.", "The ground state's band edges weren't searched for again with spin–orbit coupling, so its gap with that may be too wide."]}, "run_times": {"this_property": ["HSE06 single point with band energies (20 atoms, 8 k-points, bands at 4 k-points): 22 s on 32 vCPUs (AMD EPYC).", "r²SCAN+rVV10 single point with independent-particle optics (20 atoms, 24 k-points, 12-point k-mesh for the optics, 295 bands, k·p interpolation between the k-points): 4.0 min on 4 vCPUs (AMD EPYC).", "r²SCAN+rVV10 single point with independent-particle optics (20 atoms, 24 k-points, 1 k-point for the optics, 44 empty bands): 2.2 min on 4 vCPUs (AMD EPYC).", "Together these used 37 vCPU-minutes."]}}